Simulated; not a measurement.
{"formula": "Rh4CuZn3", "space_group": "I4/mmm", "property": "optical response and colour of a metal", "method": {"name": "r²SCAN", "program": "dft", "known_error": "In our tests on 21 metals, its reflectance near 633 nm missed the measured one by 4 percentage points in the median, but by 19 to 28 in copper, TiN and AuAl₂, and in an earlier test by 38 in VN."}, "notes": ["The spectrum is that of independent particles, without local fields or spin–orbit coupling. The free electrons' damping isn't calculated, but taken as 0.1 eV. The transitions between bands are smeared by 0.1 eV, and their lifetimes, which would smooth peaks and dips, are left out.", "A reflectance is a flat surface's at normal incidence, and the colour is that of its mirror reflection in daylight. They and ε are means over polarisations. The film is free-standing and has that mean ε, and the sunlight is AM1.5G. The sphere is far smaller than the wavelength, and a value for a range is a mean over photon energy. The dip is the lowest clear local minimum from 390 to 750 nm, and its place is only rough.", "The lowest plasmon is taken as the first energy at which ε₁ rises through zero with an ε₂ under 2, or under 5 if that zero is sharp. The strongest peak of energy loss can lie far higher. Over 8 eV ε₁ often grazes zero, so the plasmon can be many eV wide, and another zero could have counted. Its energy hasn't been tested against measurement."], "values": {"unscreened_plasma_energy_of_free_electrons_eV": 5.51, "least_unscreened_plasma_energy_over_polarisations_eV": 5.18, "polarisation_of_plasmon_and_onset": "none, as they are those of the mean ε", "lowest_plasmon_eV": 19.1, "interband_onset_eV": null, "reflectance_percent": {"450 nm": 54, "550 nm": 50, "633 nm": 50, "650 nm": 52}, "permittivity_at_633_nm": {"ε1": -2.5, "ε2": 11}, "dip_in_reflectance": {"wavelength_nm": 600, "reflectance_percent": 48}, "interband_ε2": {"0.5 eV": 105, "0.75 eV": 37, "1 eV": 19, "1.25 eV": 14, "1.5 eV": 12, "2 eV": 12, "3 eV": 12, "5 eV": 5.0}, "plasmonic_quality_−ε1/ε2_at_633_nm": 0.22, "colour_CIELAB": {"L*": 76, "a*": 0, "b*": -4, "C*": 4}, "sunlight_absorbed_by_an_opaque_piece_percent": 33, "daylight_through_a_10_nm_film_percent": 30, "width_of_hyperbolic_range_eV": 0.0, "absorption_of_a_small_sphere_in_water_um2_per_um3": {"400 to 700 nm": 20, "700 to 1350 nm": 5.5}, "mean_interband_ε2_from_800_to_2500_nm": 29}, "structure": {"cell": {"a": 4.203, "c": 11.929}, "sites": [["Rh", "8g", 0, 0.5, 0.1243], ["Cu", "2a", 0, 0, 0], ["Zn", "2b", 0, 0, 0.5], ["Zn", "4e", 0, 0, 0.2491]], "relaxed_in": "r²SCAN", "starting_structure": "a calculated one from the Alexandria database"}, "ground_state": {"method": "r²SCAN", "program": "dft", "energy_above_hull_meV_per_atom": 47, "magnetic_order": "none"}, "notes_on_the_results": {"notes": ["The free electrons' plasma energy is 5.51 eV (5.7 across c and 5.2 along c). The mean ε₁ first rises through zero at 4.90 eV, but with an ε₂ of 5.0 that is too damped to count as a plasmon. With such a loss a zero counts only if its width is under a fifth of its energy, and this one's width is 2.92 eV. The lowest zero that is sharp, or has little loss, is the plasmon at 19.10 eV.", "Up to 8 eV, the mean ε₂ of the transitions between bands has local peaks of 16 at 2.4 eV and 6.1 at 5.6 eV. It is already over 1 at 0.3 eV, the lowest energy that is looked at, so no onset is given. A clear window, in which it stays under 1 just above the plasmon, is looked for only where the plasmon lies under 5 eV.", "At 633 nm, depending on the polarisation, it reflects 50% across c and 48% along c, a contrast of 2 points.", "Between 0.5 and 5 eV, a small sphere of it in water absorbs with its most prominent peak at 4.68 eV, where its cross-section for each volume is 74 μm² per μm³ and ε is −0.82 + 5.3i for the polarisation that absorbs most. The sphere's plasmon needs ε₁ near −3.5 and a small ε₂.", "From 5.75 eV to 6.06 eV, ε₁ is negative for one polarisation and positive for another, and that is the widest of several such stretches. But to count as hyperbolic it has to be larger in size than ε₂ in both, and no such range is 0.05 eV wide. Within that stretch it comes nearest at 5.92 eV, where ε is 0.42 + 5.5i across c and −0.81 + 6.0i along c."]}, "run_times": {"this_property": ["r²SCAN single point with independent-particle optics (8 atoms, 576 k-points, 117 bands, k·p interpolation between the k-points): 62 s on 4 vCPUs (AMD EPYC)."]}}